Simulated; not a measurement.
{"formula": "TiVPtZn", "space_group": "F-43m", "property": "magnetic ground state among collinear orders", "method": {"name": "r²SCAN", "program": "dft", "known_error": "On metals of V to Ni other than oxides and halides in our tests, it told rightly whether a magnet has a net moment or is an antiferromagnet in 82 of 96, made strong magnets' net moments 14% too large on average, and gave moments to 13 of 22 that have no magnetic order. Its competing phases and elements may have used any of our builds. Put on one zero, their energies agreed within 0.13 meV per atom in nine of ten, but about one magnetic run in fifty ended in another state."}, "notes": ["The moments are spins alone, and a site's is that within a sphere whose radius is about 0.4 of its atom's shortest bond.", "The values with spin–orbit coupling rest on a further run, with no atom moved and the spins started along c. All the others leave it out.", "The polarisation is averaged over about 0.1 eV.", "r²SCAN can give a metal moments that are too large, or that the real one lacks, and can choose the wrong order."], "caution": "Some of these results are doubtful; see the notes after them.", "values": {"magnetic_order": "ferromagnetic", "kind_of_order_is_decided_in_this_method": true, "net_moment_μB_per_formula_unit": 3.0, "magnetisation_T": 0.6, "site_moments_μB": {"Ti": 0.27, "V": 2.28, "Pt": 0.05}, "spin_polarisation_at_fermi_level_percent": 100, "whole_band_gap_of_the_insulating_spin_eV": 0.93, "with_spin_orbit": {"sizes_of_spin_moments_μB": {"Ti": 0.27, "V": 2.28}, "net_spin_moment_μB_per_formula_unit": 3.0}, "without_it_on_the_same_k_points": {"sizes_of_spin_moments_μB": {"Ti": 0.27, "V": 2.28}, "net_spin_moment_μB_per_formula_unit": 3.0}, "list_of_orders": [{"order": "parallel spins", "energy_meV_per_magnetic_atom": 0}, {"order": "spins opposed in 1/4 of the V–V pairs at 4.36 Å and half at 6.17 Å", "energy_meV_per_magnetic_atom": 21}, {"order": "spins opposed in half of the V–V pairs at 4.36 Å and all at 6.17 Å", "energy_meV_per_magnetic_atom": 41}, {"order": "spins opposed in 2/3 of the V–V pairs at 4.36 Å and 1/3 at 6.17 Å", "energy_meV_per_magnetic_atom": 119}]}, "structure": {"cell": {"a": 6.167}, "sites": [["Ti", "4a", 0, 0, 0], ["V", "4c", 0.25, 0.25, 0.25], ["Pt", "4d", 0.75, 0.75, 0.75], ["Zn", "4b", 0.5, 0.5, 0.5]], "relaxed_in": "r²SCAN", "starting_structure": "a calculated one from the Alexandria database"}, "ground_state": {"method": "r²SCAN", "program": "dft", "energy_above_hull_meV_per_atom": 0}, "notes_on_the_results": {"notes": ["By their coarse meshes of k-points, the list's energies can be several meV off.", "This is the lowest state found from six collinear starts. The list's distances and energies, per V, are from rougher runs with fewer k-points, on the structure relaxed from parallel spins. With the two compared states relaxed and with the full k-points, the best other state of short period (spins opposed in half of the pairs at 4.36 Å and all at 6.17 Å) lies 40 meV per V higher. An order that turns over less often, as with two layers up and two down, or unevenly, as with one spin in four, lies closer to parallel spins, at +20 meV per V with the full k-points, but isn't counted as the best other state. The list leaves out further states, from +145 up.", "It is a half-metal, with its gap in the minority spin."]}}